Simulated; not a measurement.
{"formula": "Bi2W2O9", "space_group": "Pbcn", "property": "point defect", "of": {"defect": "Co on W's site"}, "method": {"name": "HSE06 supercell at one k-point, with the atoms held where r²SCAN left them after a search in PBEsol, and corrected for its size", "program": "VASP 6.6.1, with our DFT code for the band gap and the permittivities, and pydefect 0.10.1 for the correction", "known_error": "Twelve levels of V to Ni in five semiconductors, none an oxide or halide, lay 0.2 eV too near the valence band on average and up to 0.75."}, "notes": ["Charges from +3 to −4 were calculated, in a supercell of 208 atoms whose images lie 10.9 Å apart. There, at one mean-value k-point, away from Γ, VASP relaxed 48 defect structures with PBEsol, and then, with r²SCAN, the best at each charge that the defect held. A relaxation stops, often at its first step in the second functional, once it is predicted to gain under 4 meV more in the first or 8 meV in the second, and that gain is counted. One that runs out of steps may have up to 50 meV left. The size correction (after Kumagai and Oba) uses a static permittivity of 31 to 56 by axis.", "Only the nearest neighbours are listed, so longer bonds may be left out.", "In such a compound of Bi and W, HSE06's gap may be too wide as well as too narrow, and the levels' depths err with it."], "caution": "Some of these results are doubtful; see the notes after them.", "values": {"host_band_gap_eV": 3.57, "stable_charges": [2, 1, -3, -4], "transition_levels": [{"charges": "+2/+1", "above_valence_band_eV": 0.56, "below_conduction_band_eV": 3.01}, {"charges": "+1/-3", "above_valence_band_eV": 1.21, "below_conduction_band_eV": 2.36}, {"charges": "-3/-4", "above_valence_band_eV": 2.07, "below_conduction_band_eV": 1.5}]}, "structure": {"cell": {"a": 23.836, "b": 5.436, "c": 5.458}, "sites": [["Bi", "8d", 0.1963, 0.2282, 0.1342], ["W", "8d", 0.0764, 0.2543, 0.6666], ["O", "4c", 0, 0.6911, 0.25], ["O", "8d", 0.0655, 0.0424, 0.4254], ["O", "8d", 0.0879, 0.4694, 0.9937], ["O", "8d", 0.1515, 0.1809, 0.7268], ["O", "8d", 0.2498, 0.012, 0.4141]], "relaxed_in": "r²SCAN", "starting_structure": "a measured one from the Crystallography Open Database"}, "ground_state": {"method": "r²SCAN", "program": "our DFT code", "energy_above_hull_meV_per_atom": 0, "magnetic_order": "none"}, "notes_on_the_results": {"notes": ["VASP then ran HSE06 on seven of the defect's structures and on the perfect cell, with the atoms held. Those are the states that were stable in r²SCAN or might become so, with any other spin that lay lowest in PBEsol but that neither of the two could hold, and the hybrid hasn't tested any other charge. The valence-band top is the perfect cell's highest level, moved by r²SCAN's step from its k-point to the true top, and the gap of 3.6 eV is HSE06's by our DFT code. These values leave out spin–orbit coupling, which narrows the ground state's gap by 0.09 eV.", "As the Fermi level rises through the gap, the defect's charge goes from +2 to +1, then −3, then −4. (+2/+1) lies 0.56 eV above the valence-band top and 3.01 eV below the conduction-band bottom. (+1/−3) lies 1.21 eV above the valence-band top and 2.36 eV below the conduction-band bottom. It takes more than one electron at once (negative U), and there the charge 0 lies 0.92 eV higher, −1 lies 0.75 eV higher and −2 lies 0.16 eV higher. (−3/−4) lies 2.07 eV above the valence-band top and 1.50 eV below the conduction-band bottom.", "Counting from the valence-band top, the study from r²SCAN's energies, in the same gap, has (+2/+1) at 1.05 eV; (+1/−2) at 1.17 eV; (−2/−3) at 1.62 eV; (−3/−4) at 2.36 eV.", "At a charge of −3, with four unpaired electrons and 80% of the atoms' spin on one Co, it has 6 O at 1.83 to 2.16 Å, where W had 6 O at 1.77 to 2.16 Å. At a charge of −4, with three unpaired electrons and 91% of the atoms' spin on one Co, it has 6 O at 1.97 to 2.12 Å, where W had 6 O at 1.77 to 2.16 Å. At a charge of +1, with four unpaired electrons and 58% of the atoms' spin on one Co, it has 5 O at 1.78 to 1.85 Å, where W had 5 O at 1.77 to 2.15 Å (of which 1 O is now 2.37 Å away), and lies 0.7 Å off the site, and one O atom has moved 1.3 Å off its site, and two O have formed a bond of 1.32 Å. At a charge of +2, with five unpaired electrons and 47% of the atoms' spin on one Co, it has 5 O at 1.71 to 1.95 Å, where W had 5 O at 1.77 to 2.15 Å (of which 1 O is now 2.50 Å away), and lies 0.8 Å off the site, and one O atom has moved 1.4 Å off its site, and two O have formed a bond of 1.31 Å.", "At a charge of +2, HSE06 leaves a force of 1.4 eV/Å, net of any in the perfect cell, on an atom, so that state might gain up to some tenths of an eV by relaxing.", "At a charge of −3 and −4 at least one starting structure didn't settle, or rearranged the whole cell, and is left out. It didn't settle on every site, so a lower one may have been missed. Where Co has a partly filled d or f shell, its levels are less sure, since its structures and spins come from semilocal functionals, and a hybrid too can misplace such a shell.", "In r²SCAN another spin lay about as low at a charge of −3. The hybrid may not have been run with that spin, so such a charge may be more stable than it seems here.", "The remaining notes are on the crystal's structure and ground state.", "The crystal's relaxation began in space group Pna2_1 with 52 atoms in the primitive cell, and ended within 0.03 Å of the higher symmetry of space group Pbcn.", "Without spin–orbit coupling, a wide gap in r²SCAN of an oxide of Bi is typically within about 10% of the measured edge of absorption."]}, "run_times": {"this_property": ["Our DFT code, r²SCAN single point (52 atoms, 18 k-points): 45 s on 4 vCPUs (AMD EPYC).", "Our DFT code, r²SCAN single point (52 atoms, 50 k-points): 35 s on 16 vCPUs (AMD EPYC).", "Our DFT code, HSE06 single point with band energies (52 atoms, 18 k-points, bands at 4 k-points): 6.8 min on 32 vCPUs (AMD EPYC).", "Our DFT code, r²SCAN single point with band energies (52 atoms, 30 k-points, bands at 4 k-points): 36 s on 16 vCPUs (AMD EPYC).", "Our DFT code, r²SCAN DFPT Γ-point phonons, permittivity and Born charges with their ground state (52 atoms, 24 k-points, further k-points of its own for the field's response): 12 min on 16 vCPUs (AMD EPYC).", "pydefect, finite-size charge corrections, 58 runs: 2 to 7 s each on 4 vCPUs, summing to 4.0 min.", "Its runs, timed or not, include those on the perfect crystal, and the semilocal search for the defect's structures."]}}